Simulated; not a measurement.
{"formula": "YCu", "space_group": "Pm-3m", "property": "relaxed structure and ground state", "method": {"name": "r²SCANh", "program": "dft", "in_general": "The crystal is relaxed with density functional theory in a plane-wave PAW code, using r²SCANh, a hybrid of r²SCAN with a tenth of exact exchange, with spin. DFT starts from a learned potential's guess (PET-MAD or PET-OMat) where that lies near the starting structure, and from the starting structure too where the guess goes far. A few collinear magnetic orders are tried wherever a moment survives, and the relaxation keeps the starting symmetry unless such an order lowers it. All this is at 0 K, for perfectly ordered crystals, without zero-point energy, spin–orbit coupling, a Hubbard U or long-range dispersion forces. Here r²SCAN relaxes each crystal first and searches its magnetic orders. r²SCANh then relaxes it again on a coarser k-mesh, and its energy is corrected to the usual mesh by the change that r²SCAN shows between the two. That leaves an error of about 2 meV per atom in an insulator, and up to 20 in a metal. Where both functionals give a crystal no moments and a gap of over 0.15 eV, and r²SCAN shows that the coarser mesh displaces its structure, that is corrected in the same way."}, "notes": ["r²SCANh began from r²SCAN's result, and ran on a coarser k-mesh. Its energy is corrected to the usual mesh by the change that r²SCAN shows between the two, which in a metal leaves it uncertain by 5 to 20 meV per atom."], "values": {"volume_Å3_per_atom": 20.86, "density_g_per_cm3": 6.07, "formation_energy_eV_per_atom": -0.213, "band_gap_eV": 0.0, "magnetic_order": "none"}, "structure": {"cell": {"a": 3.468}, "sites": [["Y", "1a", 0, 0, 0], ["Cu", "1b", 0.5, 0.5, 0.5]], "relaxed_in": "r²SCANh", "starting_structure": "a calculated one from the Materials Project", "before_relaxation": {"space_group": "Pm-3m", "cell": {"a": 3.458}, "sites": [["Y", "1a", 0, 0, 0], ["Cu", "1b", 0.5, 0.5, 0.5]]}}, "notes_on_the_results": {"notes": ["Relaxed YCu: space group Pm-3m, 2 atoms in the primitive cell, 20.86 Å³ per atom, 6.07 g/cm³", "Neighbours: Y has 8 Cu at 3.00 Å and 6 Y at 3.47 Å. Cu has 8 Y at 3.00 Å and 6 Cu at 3.47 Å.", "Formation energy: −0.213 eV per atom, from hcp Y (space group P6_3/mmc, ferromagnetic in the lowest state that our search found in r²SCANh, unlike the real metal; the moments lower it by about 75 meV per atom) and fcc Cu (space group Fm-3m).", "Magnetism: no moments. No lower state with moments came from a search in r²SCAN.", "r²SCAN had relaxed the crystal to 20.77 Å³ per atom.", "Band gap (r²SCANh): none, so it is a metal."]}, "run_times": {"this_calculation": ["r²SCAN single point, 12 runs: from 4 s (2 atoms, 11×11×11 k-mesh) to 12 s (4 atoms, 864 k-points, spin-polarised, light settings) on 4 vCPUs (AMD EPYC), summing to 77 s.", "r²SCAN relaxation, 2 runs (2 atoms): 6 s (2,000 k-points, 2 steps) and 11 s (5,324 k-points, 4 steps) on 4 vCPUs (AMD EPYC).", "r²SCANh relaxation (2 atoms, 11×11×11 k-mesh, 4 steps): 85 s on 16 vCPUs (AMD EPYC).", "Together these used 29 vCPU-minutes."]}}